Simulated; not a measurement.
{"formula": "CdSnF6", "space_group": "R-3", "property": "lattice thermal conductivity", "of": {"temperature_K": 600}, "method": {"name": "the phonons' Boltzmann equation with three-phonon, four-phonon and isotope scattering, and wave-like tunnelling between branches, on forces from r²SCAN", "program": "The DFT code, phono3py 4.13 and FourPhonon 1.3, with our own scripts for the force constants", "known_error": "In our tests near 300 K, some in PBEsol, crystals that were too anharmonic for this method or had imaginary modes came out at 0.3 to 4 times the measured value."}, "notes": ["Wavevectors q are in the reciprocal axes of the conventional cell.", "The values leave out spin–orbit coupling.", "The remaining notes are on the crystal's structure and ground state.", "The gap of a halide in r²SCAN is typically 25 to 35% too narrow, by our tests."], "caution": "Some of these results are doubtful; see the notes after them.", "structure": {"cell": {"a": 5.287, "c": 14.849}, "sites": [["Cd", "3a", 0, 0, 0], ["Sn", "3b", 0, 0, 0.5], ["F", "18f", 0.0158, 0.3109, 0.5775]], "relaxed_in": "r²SCAN", "starting_structure": "a calculated one from the Materials Project"}, "values": {"conductivity_W_per_m_K": null}, "ground_state": {"method": "r²SCAN", "program": "dft", "energy_above_hull_meV_per_atom": 0, "magnetic_order": "none"}, "notes_on_the_results": {"notes": ["The conductivity isn't settled, since at 600 K the calculated widths of its phonons are on average 12.2% of their frequencies, and we trust this perturbation theory only up to 8%. Without four-phonon scattering, whose calculated rates are unsure once they are so high, the mean width would be 8.0%. The fitted force constants give no imaginary phonon.", "The solution itself came to 1.32 W/(m K), as a mean over directions. That and the figures below may be far off, and count as no values. In our tests, crystals that were too anharmonic mostly came out at 0.4 to 0.9 times their measured conductivities, but CuI at 4 times. The force constants were fitted to the forces in 170 randomly displaced supercells, with Born charges found by perturbation theory with r²SCAN.", "By direction, the solution came to 1.21 W/(m K) in the plane of a and b, and 1.55 along c.", "The heat capacity is 2.64 MJ/(m³ K). In displacements as large as classical thermal motion's, the cubic forces are 29% of the harmonic ones. The strongest bonds set that figure, which says little of a loosely held atom. Over all the modes, most of which carry little heat, the phonons' widths are on average 12.2% of their frequencies, and would be 8.0% without four-phonon scattering. Four-phonon collisions make 38% of the scattering of those that carry the heat.", "Half of the heat is carried by phonons below 38 cm⁻¹, and nine tenths below 174, in a spectrum that reaches 631 and whose widest gap runs from 321 to 457. Half is carried by free paths of over 4.3 nm, in modes that hold 1.8% of the heat capacity. Half is carried by phonons that are faster than 2.3 km/s, and half by those that live longer than 1.8 ps. These medians follow whichever modes still carry the heat, so more scattering can raise them.", "By frequency, in steps of 50 cm⁻¹ from zero, the shares of the heat are 68, 16, 5, 2, 2, 2 and 1%, with 5% above 350. By branch, counted from the lowest at each wavevector, the first 6 carry 33, 32, 16, 1, 1 and 2%, and the other 18 together 14%.", "These are the 8 modes with the largest shares of the heat on this mesh of 1,089 wavevectors, each with its number of equivalent wavevectors, its frequency, speed and lifetime, and their joint share: branch 2 at q = (1/11, 0, 0), ×6, 14 cm⁻¹, 3.3 km/s, 11 ps, 4.5%; branch 1 at q = (1/11, 0, 0), ×6, 10 cm⁻¹, 2.8 km/s, 14 ps, 3.9%; branch 3 at q = (1/11, 0, 0), ×6, 21 cm⁻¹, 3.7 km/s, 6.7 ps, 3.4%; branch 2 at q = (0, 1/11, 1/3), ×6, 17 cm⁻¹, 2.8 km/s, 9.8 ps, 2.9%; branch 3 at q = (0, 0, 1/3), ×2, 25 cm⁻¹, 3.3 km/s, 8.8 ps, 1.5%; branch 3 at q = (1/11, 0, 1/3), ×6, 33 cm⁻¹, 3.5 km/s, 3.2 ps, 1.4%; branch 2 at q = (1/11, 1/11, 1/3), ×6, 21 cm⁻¹, 2.8 km/s, 5.9 ps, 1.3%; branch 1 at q = (0, 1/11, 1/3), ×6, 12 cm⁻¹, 1.8 km/s, 12 ps, 1.3%. The modes nearest Γ also stand for the longer waves that the mesh misses, so their shares, and those of the lowest frequencies, depend on the mesh. The four-phonon rates are sampled at random, so the lifetime and share of a mode that is scattered mostly that way can be far off.", "It would be 42% higher without four-phonon scattering, the same with one isotope of each element, and the same by relaxation times. Tunnelling between modes gives 36% of it, or 0.47 W/(m K), which is left out of the shares of the heat above. Our own correction for the longest sound waves, which phono3py's mesh samples poorly, gives 6% of the conductivity. In grains of 100 nm, whose walls scatter every phonon, it is 1.24 W/(m K), or 94% as much. Of the heat in those grains, tunnelling aside, half is carried below 41 cm⁻¹ and nine tenths below 215, and the lowest three branches carry 80%. With the bulk crystal's tunnelling, the conductivity within such a grain is 1.15 W/(m K) along a, 1.15 along b and 1.44 along c. Tunnelling isn't calculated again for the mean values without four-phonon scattering, with one isotope of each element and in grains, but is held at 0.47 W/(m K).", "By the fitted force constants, the lowest optical mode at Γ is 107 cm⁻¹, with 100% of its kinetic energy on F; and the lowest mode of the waves that double the cell, at q = (0, 1/2, 1), is 34 cm⁻¹, moving the atoms mostly perpendicular to c, with 37% of its kinetic energy on Cd, 36% on Sn and 26% on F. Under 40 cm⁻¹ the fit can be off by tens of cm⁻¹, and can hide a weak instability.", "At 600 K its phonons are strongly damped. Heat then also shifts their frequencies, which is left out, and can change the value by a third or more.", "A separate calculation of its harmonic spectrum, by frozen waves, found no imaginary mode at its own wavevectors."]}, "run_times": {"this_property": ["Drawing of randomly displaced supercells: 2 s on 4 vCPUs (Intel Xeon).", "r²SCAN single point, 172 runs: from 8 s (24 atoms, 9 k-points) to 42 s (40 atoms, 9 k-points) on 4 vCPUs, summing to 52 min.", "r²SCAN single point, 2 runs (40 atoms, 12 k-points): 9 s each on 16 vCPUs.", "r²SCAN DFPT permittivity and Born charges with their ground state (8 atoms, 98 k-points, further k-points of its own for the field's response): 8 s on 16 vCPUs (Intel Xeon).", "phono3py and FourPhonon, phonon Boltzmann transport with three-phonon scattering and randomly sampled four-phonon processes, after a fit of force constants to given forces (8 atoms, 1,089 three-phonon q-points): 2.9 min on 16 vCPUs (Intel Xeon).", "Together these used 4.4 vCPU-hours."]}}